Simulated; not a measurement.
{"formula": "ZnSe", "space_group": "F-43m", "property": "point defect", "of": {"defect": "Zr on Zn's site"}, "method": {"name": "r²SCAN supercell at one k-point, searched from several starting structures in PBEsol, corrected for its size, and set against HSE06's band edges, with the energies of the states that are stable or nearly so from a larger supercell of 128 atoms", "program": "VASP 6.6.1, with our DFT code for the band edges and the permittivity, and pydefect 0.10.1 for the correction", "known_error": "Twenty-nine levels of Ti to Cu, nearly all in tetrahedral semiconductors, were 0.2 eV from measured ones on average, but both in gaps of over 3.5 eV were 0.8 too high; formation energies were 0.5 eV off for Schottky and Frenkel pairs, nearly all in halides, and a like calculation of neutral oxygen vacancies was 0.8 eV off; those tests had no larger supercell and no 4d or 5d guest."}, "notes": ["Charges from +2 to 0 were calculated, in a supercell of 54 atoms whose images lie 12.0 Å apart. There, at one mean-value k-point, away from Γ, VASP relaxed eleven defect structures with PBEsol, and then, with r²SCAN, the best at each charge that the defect held. A relaxation stops, often at its first step in the second functional, once it is predicted to gain under 4 meV more in the first or 8 meV in the second, and that gain is counted. One that runs out of steps may have up to 50 meV left. The size correction (after Kumagai and Oba) uses a static permittivity of 9.5.", "Each charge's spin was chosen at a k-point that splits degenerate levels, and in PBEsol unless another came close there, so a higher one may be the true one. Only the nearest neighbours are listed, so longer bonds may be left out. HSE06 often makes so wide a gap too narrow, by a few tenths of an eV or, in the widest, by over 2 eV, so levels may lie further from one edge or both than is given, and one just inside the true gap may be missed. The edges' error also passes into the formation energies of charged states, and of those with a shallow or localised carrier.", "The remaining notes are on the crystal's structure and ground state.", "The gap in r²SCAN is typically 20 to 30% too narrow, by our tests."], "caution": "Some of these results are doubtful; see the notes after them.", "values": {"host_band_gap_eV": 2.42, "stable_charges": [2, 1, 0], "further_charges_may_be_stable": true, "transition_levels": [{"charges": "+2/+1", "above_valence_band_eV": 1.35, "below_conduction_band_eV": 1.07}, {"charges": "+1/0", "above_valence_band_eV": 2.16, "below_conduction_band_eV": 0.26}], "formation_energy_with_fermi_level_at_valence_band_top_eV": {"+2": -0.98, "+1": 0.37, "0": 2.53}, "formation_energy_with_fermi_level_in_mid_gap_eV": 1.44, "growth_for_these_energies": {"favours_the_defect": "most", "chemical_potentials_from_elements_at_0_K_eV": {"Zr": -1.48, "Zn": -0.04}, "in_equilibrium_with": ["solid Zr₂Se₃ (structure by analogy)", "solid ZrZn₁₂ from Alexandria"]}, "unpaired_electrons": {"+2": 0, "+1": 1, "0": 2}, "capture_of_a_carrier": {"charge_before": 1, "captures": "hole", "zero_phonon_line_eV": 1.35, "relaxation_energy_eV": 0.32, "mean_phonon_energy_meV": 25, "huang_rhys_factor": 12.8, "classical_barrier_to_nonradiative_capture_eV": 0.84, "emission_peak_if_radiative_eV": 1.03, "emission_width_at_300_K_eV": 0.31}}, "structure": {"cell": {"a": 5.666}, "sites": [["Zn", "4a", 0, 0, 0], ["Se", "4c", 0.25, 0.25, 0.25]], "relaxed_in": "r²SCAN", "starting_structure": "a measured one from the Crystallography Open Database"}, "ground_state": {"method": "r²SCAN", "program": "our DFT code", "energy_above_hull_meV_per_atom": 0, "magnetic_order": "none"}, "notes_on_the_results": {"notes": ["Aligned by the mean electrostatic potential, HSE06's valence-band top lies 0.33 eV below r²SCAN's, and its conduction-band bottom 0.22 eV above r²SCAN's, whose gap is 1.86 eV with the supercell's settings. Unless it is said below, a deep level stays put while those edges move, so its depth changes by that edge's shift.", "With r²SCAN, VASP also relaxed the states that are stable or nearly so in a larger supercell, of 128 atoms whose images lie 16.0 Å apart, and corrected them likewise. That changed their energies by +0.02 eV at +2, 0.00 eV at +1 and −0.04 eV at 0. The results include those changes, while the structures, the relaxation that follows a capture and any other state's energy are the first cell's. Counting from the valence-band top, the first cell alone gave (+2/+1) at 1.36 eV; (+1/0) at 2.20 eV.", "At a charge of +2, it has 4 Se at 2.55 Å, where Zn had 4 Se at 2.45 Å. At a charge of +1, with one unpaired electron and 86% of the atoms' spin on one Zr, it has 4 Se at 2.62 Å, where Zn had 4 Se at 2.45 Å. At a charge of 0, with two unpaired electrons and 84% of the atoms' spin on one Zr, it has 4 Se at 2.63 Å, where Zn had 4 Se at 2.45 Å.", "At a charge of +1 the defect can capture a hole from the valence-band top, which frees 1.35 eV. The atoms then move, by 1.9 amu^½ Å in mass-weighted distance, and give 0.32 eV to phonons, so the emission peaks at 1.03 eV. Of that relaxation, 0.11 eV is the correction for the cell's size, mostly for the ions' polarisation beyond it. The motion and its forces are only those within the cell. By the forces that set off that motion, the phonons' mean energy is 25 meV, and so the Huang–Rhys factor is 13. That makes the band 0.21 eV wide at half its height in the cold, and 0.31 eV at 300 K. The two states' parabolas cross 0.84 eV up, which is the classical barrier to capture without light. Any error in HSE06's gap passes into these energies. Stiff modes rule the phonons' mean energy, so the Huang–Rhys factor is a lower bound. This isn't the light of a transition within Zr's own d or f shells, which wasn't calculated. In our tests in GaN, this method's emission peaks were 0.15 to 0.9 eV too low.", "Where Zr has a partly filled d or f shell, its levels are less sure, since r²SCAN misplaces such a shell. No run was made at a negative charge, since the search stops where PBEsol shows no level of the defect's own for more electrons, so such a state isn't ruled out.", "With the Fermi level less than 0.49 eV above the valence-band top its energy is below zero, so it would form until it had pushed the Fermi level back.", "The functionals r²SCAN, HSE06 and DD-RSH-CAM agree that this defect can turn positive (a donor level), and that it is stable at a charge of +2, +1 and 0. A level counts here however deep it is, and needn't dope the crystal. Further charges may be stable in each. Of the levels that can be compared, (+1/0) differs most: r²SCAN, HSE06 and DD-RSH-CAM put it 89%, 94% and 85% of the way up their gaps, and differ by 9% of the gap. These results aren't independent: each hybrid starts from r²SCAN's structures and spins and tries no other charge, and r²SCAN takes HSE06's band edges.", "Across a series of dopants on Zn's site in this crystal, r²SCAN, HSE06 and DD-RSH-CAM mostly agree on the trend of the levels that all three give as values. Among 9 dopants, 42 pairs of those levels have the same charges and lie at least 5% of the gap apart in some functional, and all three put 40 of these pairs in the same order. That leaves out any level that one of them doesn't settle, on which they may agree less. On whether a dopant can turn positive, negative, both or neither anywhere in the gap, they agree for 8 of the 11 whose stable charges all three give."]}, "run_times": {"this_property": ["Our DFT code, r²SCAN single point (2 atoms, 6×6×6 k-mesh): 4 s on 4 vCPUs (Intel Xeon).", "Our DFT code, HSE06 single point (2 atoms, 6×6×6 k-mesh): 4 s on 16 vCPUs (Intel Xeon).", "Our DFT code, r²SCAN single point with band energies (2 atoms, 7×7×7 k-mesh, bands at 4 k-points): 4 s on 4 vCPUs (Intel Xeon).", "Our DFT code, r²SCAN DFPT Γ-point phonons, permittivity and Born charges with their ground state (2 atoms, 7×7×7 k-mesh, 10×10×10 k-mesh for the density and further k-points of its own for the field's response): 21 s on 4 vCPUs (Intel Xeon).", "pydefect, finite-size charge corrections, 11 runs: 2 to 3 s each on 4 vCPUs (AMD EPYC), summing to 24 s.", "Its runs, timed or not, include those on the perfect crystal, and any on an element, but not those behind its hull of competing phases."]}}